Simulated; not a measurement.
{"formula": "SrEu2V2O8", "space_group": "R-3m", "property": "band gap", "method": {"name": "HSE06, without phonons or spin–orbit coupling", "program": "our DFT code", "known_error": "In our tests on three rock-salt chalcogenides of divalent europium, HSE06's gap was 1 to 1.5 eV narrower than the measured one, and we have no test on its other compounds."}, "notes": ["The least direct gap is taken within one spin.", "With divalent europium this gap depends on the code: VASP's is usually about 0.3 eV narrower than our DFT code's.", "HSE06 with spin–orbit coupling isn't set up here for magnets.", "Coordinates of k are in the reciprocal axes of the conventional cell.", "The remaining notes are on the crystal's structure and ground state.", "r²SCAN can make the volume of a compound of divalent Eu 5% too small.", "r²SCAN puts europium's filled 4f states too high, so the real gap may be much wider than r²SCAN's.", "r²SCAN can choose the wrong magnetic order, or give one to a crystal that really has none."], "values": {"band_gap_eV": 1.68, "gap_type": "indirect", "valence_top_at": "zone-boundary point k = (0, 0, 1.5)", "conduction_bottom_at": "zone-boundary point k = (0.5, 0, 0.5)", "least_direct_gap_eV": 1.73, "least_direct_gap_at": "zone-boundary point k = (0.5, 0, 0.5)", "band_gap_with_spin_orbit_eV": null}, "structure": {"cell": {"a": 5.578, "c": 19.855}, "sites": [["Sr", "3a", 0, 0, 0], ["Eu", "6c", 0, 0, 0.2011], ["V", "6c", 0, 0, 0.4064], ["O", "6c", 0, 0, 0.3206], ["O", "18h", 0.166, 0.834, 0.1028]], "relaxed_in": "r²SCAN", "starting_structure": "a calculated one from the Open Quantum Materials Database"}, "ground_state": {"method": "r²SCAN", "program": "our DFT code", "energy_above_hull_meV_per_atom": 12, "band_gap_eV": 0.34, "magnetic_order": "ferromagnetic"}, "notes_on_the_results": {"notes": ["Both edges belong to the majority spin."]}, "run_times": {"this_property": ["Our DFT code, HSE06 single point with band energies (13 atoms, 50 k-points, bands at 4 k-points, spin-polarised): 63 s on 16 vCPUs (Intel Xeon)."]}}